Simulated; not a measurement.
{"material": "amorphous La₄₄Ta₂₅Si₂₁Hf₁₀ oxide", "nominal_atomic_percent": {"Hf": 3.44, "La": 15.15, "O": 65.58, "Si": 7.23, "Ta": 8.61}, "how_its_cells_were_made": "The learned potential PET-MAD-S 1.6 cooled 6 melts of about 101 atoms (starting temperature 3700 to 4500 K) at 82 to 99 K/ps, with its pressure corrected to DFT's, to 45% of their starting temperature, and then to 300 K in a few ps. VASP, in r²SCAN+rVV10 without spin, then relaxed each glass's atoms and volume at 0 K. Springs kept the hot anions from pairing. So fast a quench leaves more disorder than a real glass has, and the composition may really crystallise or unmix.", "cell": "Number 3 of 6. One cell's values scatter about the glass's.", "atoms_in_the_cell": {"Hf": 3, "La": 15, "O": 67, "Si": 8, "Ta": 9}, "structure": {"method": "A learned potential's quench, last relaxed in r²SCAN+rVV10 by our DFT code.", "cubic_cell_side_angstrom": 11.398, "positions_angstrom": {"Hf": [[7.62, 9.15, 5.64], [0.5, 8.86, 2.82], [8.2, 2.57, 8.23]], "La": [[2.86, 1.89, 0.29], [3.8, 0.65, 5.19], [9.26, 10.52, 8.67], [8.48, 7.28, 0.09], [10.54, 7.34, 6.08], [6.27, 4.42, 2.13], [11.34, 3.06, 9.92], [0.41, 7.71, 10.69], [2.68, 7.16, 5.04], [4.13, 7.06, 11.13], [4.0, 3.11, 8.03], [8.7, 0.45, 3.73], [6.51, 5.78, 5.56], [0.84, 2.13, 3.85], [5.21, 11.11, 9.9]], "O": [[11.39, 9.17, 4.71], [5.11, 3.96, 3.92], [9.84, 7.55, 8.49], [1.22, 9.83, 1.05], [11.32, 3.6, 5.88], [1.64, 11.34, 5.17], [9.58, 9.8, 6.37], [2.47, 9.07, 3.3], [2.85, 1.06, 7.34], [2.25, 0.49, 2.57], [0.15, 4.77, 1.89], [10.58, 7.74, 1.58], [5.83, 6.59, 7.8], [2.19, 3.11, 2.22], [5.44, 1.72, 6.49], [0.18, 1.34, 0.56], [7.09, 9.5, 3.69], [8.87, 5.23, 6.91], [11.14, 4.97, 8.2], [6.39, 0.04, 0.82], [0.34, 11.38, 7.72], [5.76, 8.23, 5.76], [9.06, 3.87, 9.48], [9.02, 0.1, 0.91], [7.75, 4.3, 4.3], [4.09, 5.12, 1.21], [3.57, 10.9, 0.24], [1.97, 6.77, 0.8], [1.19, 5.91, 6.29], [9.66, 1.42, 8.96], [10.7, 10.61, 2.6], [7.75, 9.19, 1.33], [1.86, 4.06, 11.18], [7.25, 11.29, 5.73], [10.57, 9.89, 10.66], [4.94, 5.25, 9.86], [10.12, 5.48, 4.41], [2.92, 2.87, 4.98], [8.73, 5.78, 1.88], [5.04, 2.27, 1.3], [0.98, 8.87, 7.11], [6.52, 4.02, 8.13], [6.96, 1.63, 2.9], [6.34, 7.01, 0.89], [9.86, 2.67, 3.68], [5.03, 8.69, 9.52], [4.63, 8.88, 1.82], [10.55, 0.63, 5.1], [1.53, 1.32, 9.64], [5.92, 6.74, 3.45], [10.25, 5.97, 10.54], [8.65, 2.51, 6.34], [7.28, 9.12, 7.71], [4.39, 1.78, 9.8], [2.23, 7.78, 9.33], [4.75, 0.02, 2.85], [7.61, 10.2, 10.35], [4.01, 5.23, 5.83], [3.52, 8.47, 7.11], [1.78, 3.66, 7.86], [7.57, 6.05, 9.58], [2.72, 5.25, 3.6], [0.55, 7.01, 3.61], [2.49, 10.33, 8.8], [5.22, 10.64, 7.33], [8.39, 7.43, 5.24], [7.11, 0.79, 8.31]], "Si": [[7.75, 10.59, 0.5], [3.66, 4.26, 4.54], [6.3, 0.43, 6.93], [0.76, 4.5, 6.97], [1.81, 0.39, 8.37], [2.26, 8.84, 8.1], [6.21, 5.42, 8.92], [5.76, 1.04, 2.02]], "Ta": [[9.36, 3.79, 5.09], [5.47, 8.53, 7.68], [0.07, 10.66, 5.93], [6.25, 8.25, 2.44], [3.17, 10.4, 1.99], [9.42, 5.7, 8.73], [2.23, 4.88, 1.49], [10.47, 6.02, 2.63], [10.98, 11.03, 0.75]]}}, "density": {"method": "The volume that VASP's r²SCAN+rVV10 gave after the learned potential's quench.", "known_error": "It was 4% from the measured density (root mean square) in 45 oxide glasses and dense films.", "g_per_cm3": 6.22}, "thermal_conductivity": {"method": "Calculated by the harmonic theory of Allen and Feldman, in r²SCAN+rVV10 without spin, by our plane-wave PAW DFT code. That relaxed the cell's atoms again at its volume, to 0.003 eV/Å, and found its force constants by perturbation theory, at 500 eV and Γ. They were interpolated to 4×4×4 wavevectors, with the long-ranged forces of the Born charges. A mode's diffusivity sums its couplings to the others by the heat flux, and we gave that sum's delta function a Gaussian's standard deviation of 1 meV, which is four spacings of the lower half of the modes. The modes have Bose–Einstein statistics, and the structure is frozen at every temperature. Anharmonicity, the long free paths of sound waves, any electrons' heat and a film's interfaces are left out.", "known_error": "It usually reads low, and it failed its check on films. For about 55 bulk oxide glasses at room temperature, it gave a median 0.8 of the measured value, and 0.65 to 1.1 for eight in ten. About a quarter of those were measured as diffusivities, which we multiplied by our own heat capacities. For 19 oxide and nitride films the median was 0.8 too, but that range was 0.5 to 1.6, and it predicted the changes between one laboratory's films no better than assuming none. In–Zn and In–Ga–Zn oxides read 0.45 to 0.75, and no oxide of Hf or Zr could be checked. Other temperatures are nearly unchecked, and the cold values can be much lower still, as Si₃N₄'s was at 100 K.", "cautions": ["Some of these results are doubtful; see the notes after them."], "at_300_k_w_per_m_k": 0.604, "along_x_y_and_z_at_300_k_w_per_m_k": [0.638, 0.589, 0.583], "by_temperature_w_per_m_k": {"100 K": 0.339, "150 K": 0.442, "200 K": 0.514, "250 K": 0.566, "300 K": 0.604, "400 K": 0.651, "500 K": 0.679, "600 K": 0.696}, "notes_on_the_results": {"cautions": ["In this cell, some interpolated modes away from Γ are imaginary, and are left out."]}}, "dielectric_response": {"method": "Perturbation theory in r²SCAN+rVV10 by our DFT code, on a shifted 2×2×2 mesh, with the ions' part from the harmonic modes at Γ. One soft mode can dominate that part in a cell.", "known_error": "These weren't themselves checked against measurements. In 356 oxide cells both constants were a median 2% above those of a method in VASP, whose static constant erred by about 25% against measured oxides. That one was 1.6 to 1.8 times too high for five of nine films with much La or Zr, and only 0.4 to 0.6 of the four highest measured constants, those of Nb₂O₅, SrTa₂O₆, LaLuO₃ and a bismuth borate.", "electronic_dielectric_constant": 3.75, "static_dielectric_constant": 21.5, "mean_born_charges_e": {"Hf": 4.48, "La": 4.22, "O": -2.3, "Si": 3.39, "Ta": 5.56}}, "run_times": ["r²SCAN+rVV10 relaxation, perturbation theory with a field and Allen–Feldman sums in our DFT code (102 atoms): 674 s on 16 vCPUs (AMD EPYC)."]}